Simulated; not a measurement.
{"formula": "AuRhTe4", "space_group": "C2/m", "property": "orbital make-up of the electronic states", "method": {"name": "r²SCAN+rVV10, with Löwdin's projections of the states", "program": "our DFT code", "known_error": "In our tests on 61 crystals, our DFT code and VASP agreed within 0.05 eV on a centre and 1 point on a share nine times in ten, but another choice of orbitals often changes a share by 10 to 60% of itself, and typically moves a centre by 0.1 eV, or by 0.3 for an early metal's d and 0.7 for a metal's p."}, "notes": ["Our DFT code projects the states on free atoms' orbitals, made orthogonal by Löwdin's method, and our own script averages over energy, so counts and shares are approximate.", "A shell's centre is the mean energy of the middle 80% of its filled states, over all its element's atoms, and its marks are the means around their 10% and 90% points. Its count includes its share of the bonds, so a formally empty shell has one too.", "Energies are from the Fermi level, and states are counted down to −12 eV, or −17 for Te 5s and Te 5p. A shell may have gaps between its marks, so its centre is a mean and needn't be a level. Weight in a distant band can pull a mark far out, and the centre too.", "Densities of states are of both spins, and are converged to about 5%, except beside narrow peaks and in dips. Those at the Fermi level are averaged over about 0.1 eV, so beside a steep edge they take in its tail.", "The rest of the states lies in shells that aren't named, such as most elements' outer s, or in no orbital, as between the atoms. Most metals' empty p shells aren't projected on, so their neighbours' counts and shares take in part of that weight.", "These states are calculated without spin–orbit coupling, which would split Au 5d and Te 5p."], "caution": "The crystal's structure or ground state is in some doubt; see the notes after the results.", "values": {"filled_shells": {"Au 5d": {"electrons_per_atom": 9.6, "centre_eV": -4.85, "lower_mark_eV": -6.0, "upper_mark_eV": -3.2}, "Rh 4d": {"electrons_per_atom": 8.3, "centre_eV": -2.82, "lower_mark_eV": -4.9, "upper_mark_eV": -1.3}, "Te 5s": {"electrons_per_atom": 1.9, "centre_eV": -11.68, "lower_mark_eV": -13.2, "upper_mark_eV": -6.8}, "Te 5p": {"electrons_per_atom": 4.1, "centre_eV": -3.49, "lower_mark_eV": -6.2, "upper_mark_eV": -0.9}}, "states_at_the_fermi_level_per_eV_per_atom": 0.33, "mean_states_per_eV_per_atom_in_ranges_from_the_fermi_level": {"−1.5 to 0 eV": 0.6, "−0.3 to 0 eV": 0.31, "0 to 0.3 eV": 0.33, "0 to 1.5 eV": 0.44}, "shares_at_the_fermi_level_percent": {"Te 5p": 73, "Rh 4d": 12, "Au 5d": 5, "Te 5s": 4, "the rest": 6}, "states_at_the_fermi_level_per_eV_per_atom_of_its_element": {"Au 5d": 0.1, "Rh 4d": 0.23, "Te 5s": 0.019, "Te 5p": 0.36}}, "structure": {"cell": {"a": 12.691, "b": 4.029, "c": 7.208, "beta": 124.33}, "sites": [["Au", "2a", 0, 0, 0], ["Rh", "2d", 0, 0.5, 0.5], ["Te", "4i", 0.1216, 0, 0.7912], ["Te", "4i", 0.3533, 0, 0.6496]], "relaxed_in": "r²SCAN+rVV10", "starting_structure": "a calculated one from the Alexandria database"}, "ground_state": {"method": "r²SCAN+rVV10", "program": "our DFT code", "energy_above_hull_meV_per_atom": 24, "magnetic_order": "none"}, "notes_on_the_results": {"notes": ["Within 1.5 eV of the Fermi level the density of states, per eV and atom and averaged over about 0.1 eV, is highest (1.03) at −1.35 eV. Within 1.5 eV of the Fermi level it is lowest (0.30) at −0.20 eV.", "The remaining notes are on the crystal's structure and ground state.", "The crystal lies 24 meV per atom above another structure of this formula, one built by analogy with a form of AuIrTe₄, in space group P2/m."]}, "run_times": {"this_property": ["Our DFT code, r²SCAN+rVV10 single point with density of states (6 atoms, 10×10×10 k-mesh, 19×19×19 k-mesh for the density of states): 84 s on 16 vCPUs (AMD EPYC)."]}}